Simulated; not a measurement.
{"material": "amorphous Al₆₄Sr₂₂Hf₇Si₇ oxide", "nominal_atomic_percent": {"Al": 26.02, "Hf": 2.85, "O": 59.35, "Si": 2.85, "Sr": 8.94}, "how_its_cells_were_made": "The learned potential PET-MAD-S 1.6 cooled 6 melts of about 100 atoms (starting temperature 3500 to 4000 K) at 76 to 88 K/ps, with its pressure corrected to DFT's, to 45% of their starting temperature, and then to 300 K in a few ps. VASP, in r²SCAN+rVV10 without spin, then relaxed each glass's atoms and volume at 0 K. Springs kept the hot anions from pairing. So fast a quench leaves more disorder than a real glass has, and the composition may really crystallise or unmix.", "cell": "Number 4 of 6. One cell's values scatter about the glass's.", "atoms_in_the_cell": {"Al": 26, "Hf": 2, "O": 58, "Si": 3, "Sr": 9}, "structure": {"method": "A learned potential's quench, last relaxed in r²SCAN+rVV10 by our DFT code.", "cubic_cell_side_angstrom": 10.867, "positions_angstrom": {"Al": [[5.85, 3.35, 9.34], [2.53, 6.81, 7.11], [0.49, 8.95, 7.87], [4.81, 6.34, 2.0], [1.27, 9.27, 2.65], [6.94, 5.99, 4.6], [6.29, 1.08, 7.59], [10.33, 6.44, 8.23], [9.23, 3.72, 4.48], [1.55, 6.18, 2.76], [3.84, 5.29, 10.63], [3.74, 7.97, 4.11], [5.56, 0.18, 10.4], [1.36, 2.44, 5.4], [10.04, 4.77, 1.56], [5.31, 10.6, 4.8], [0.86, 5.03, 5.73], [1.16, 4.35, 10.82], [9.41, 7.29, 0.07], [6.47, 8.71, 3.39], [3.61, 1.56, 3.62], [7.8, 5.26, 9.3], [10.76, 10.39, 10.8], [1.57, 1.81, 10.02], [8.18, 1.06, 5.83], [4.3, 9.98, 2.04]], "Hf": [[3.01, 3.13, 7.96], [4.03, 2.62, 1.05]], "O": [[5.96, 5.69, 3.18], [4.62, 6.75, 0.23], [3.05, 7.22, 5.52], [2.32, 4.06, 6.12], [3.93, 0.69, 5.08], [5.59, 1.89, 10.84], [3.29, 6.48, 3.03], [10.73, 6.97, 9.86], [8.19, 2.31, 4.67], [10.73, 3.58, 5.49], [9.19, 10.51, 5.6], [3.8, 5.68, 7.73], [10.85, 1.22, 10.38], [7.38, 7.71, 4.58], [9.41, 9.16, 0.28], [0.77, 10.05, 6.53], [2.21, 5.64, 10.33], [5.81, 5.54, 5.92], [4.9, 2.62, 2.97], [9.35, 6.36, 1.56], [5.8, 10.52, 3.09], [4.19, 4.6, 1.4], [9.92, 8.01, 7.47], [2.03, 2.77, 0.6], [7.88, 8.95, 2.34], [5.72, 10.69, 8.67], [0.36, 1.1, 4.73], [2.07, 1.75, 6.87], [2.97, 9.32, 3.15], [6.52, 0.26, 5.96], [0.97, 4.89, 1.75], [2.15, 8.23, 8.04], [4.43, 9.9, 0.27], [9.14, 5.17, 8.18], [5.81, 7.54, 7.74], [3.49, 0.79, 2.03], [2.28, 2.64, 3.87], [7.47, 3.64, 10.0], [1.34, 3.37, 9.1], [0.62, 9.75, 9.38], [10.27, 4.07, 10.85], [0.97, 10.3, 1.3], [0.16, 9.47, 4.0], [0.99, 7.67, 2.05], [5.12, 8.88, 4.9], [4.2, 3.78, 9.83], [9.48, 3.57, 2.72], [0.72, 5.93, 4.27], [7.93, 6.79, 10.11], [5.1, 8.14, 2.42], [8.5, 5.27, 4.72], [6.17, 5.08, 8.53], [7.06, 10.34, 0.18], [3.04, 1.34, 9.25], [9.01, 0.49, 1.67], [5.25, 2.49, 7.85], [0.88, 6.01, 7.19], [8.0, 1.5, 7.53]], "Si": [[5.39, 6.02, 7.42], [8.28, 10.02, 1.2], [10.79, 10.5, 5.23]], "Sr": [[2.05, 8.04, 10.57], [9.63, 7.42, 3.69], [7.66, 8.74, 6.76], [4.06, 4.53, 4.39], [9.61, 2.81, 8.89], [7.34, 2.22, 2.25], [0.34, 1.75, 2.24], [6.04, 8.22, 10.04], [3.11, 10.53, 7.41]]}}, "density": {"method": "The volume that VASP's r²SCAN+rVV10 gave after the learned potential's quench.", "known_error": "It was 4% from the measured density (root mean square) in 45 oxide glasses and dense films.", "g_per_cm3": 3.7}, "thermal_conductivity": {"method": "Calculated by the harmonic theory of Allen and Feldman, in r²SCAN+rVV10 without spin, by our plane-wave PAW DFT code. That relaxed the cell's atoms again at its volume, to 0.003 eV/Å, and found its force constants by perturbation theory, at 500 eV and Γ. They were interpolated to 4×4×4 wavevectors, with the long-ranged forces of the Born charges. A mode's diffusivity sums its couplings to the others by the heat flux, and we gave that sum's delta function a Gaussian's standard deviation of 1.3 meV, which is four spacings of the lower half of the modes. The modes have Bose–Einstein statistics, and the structure is frozen at every temperature. Anharmonicity, the long free paths of sound waves, any electrons' heat and a film's interfaces are left out.", "known_error": "It usually reads low, and it failed its check on films. For about 55 bulk oxide glasses at room temperature, it gave a median 0.8 of the measured value, and 0.65 to 1.1 for eight in ten. About a quarter of those were measured as diffusivities, which we multiplied by our own heat capacities. For 19 oxide and nitride films the median was 0.8 too, but that range was 0.5 to 1.6, and it predicted the changes between one laboratory's films no better than assuming none. In–Zn and In–Ga–Zn oxides read 0.45 to 0.75, and no oxide of Hf or Zr could be checked. Other temperatures are nearly unchecked, and the cold values can be much lower still, as Si₃N₄'s was at 100 K.", "at_300_k_w_per_m_k": 0.908, "along_x_y_and_z_at_300_k_w_per_m_k": [0.886, 0.893, 0.944], "by_temperature_w_per_m_k": {"100 K": 0.42, "150 K": 0.604, "200 K": 0.739, "250 K": 0.836, "300 K": 0.908, "400 K": 1.0, "500 K": 1.05, "600 K": 1.09}}, "dielectric_response": {"method": "Perturbation theory in r²SCAN+rVV10 by our DFT code, on a shifted 2×2×2 mesh, with the ions' part from the harmonic modes at Γ. One soft mode can dominate that part in a cell.", "known_error": "These weren't themselves checked against measurements. In 356 oxide cells both constants were a median 2% above those of a method in VASP, whose static constant erred by about 25% against measured oxides. That one was 1.6 to 1.8 times too high for five of nine films with much La or Zr, and only 0.4 to 0.6 of the four highest measured constants, those of Nb₂O₅, SrTa₂O₆, LaLuO₃ and a bismuth borate.", "electronic_dielectric_constant": 2.81, "static_dielectric_constant": 8.28, "mean_born_charges_e": {"Al": 2.6, "Hf": 4.22, "O": -1.85, "Si": 3.12, "Sr": 2.46}}, "run_times": ["r²SCAN+rVV10 relaxation, perturbation theory with a field and Allen–Feldman sums in our DFT code (98 atoms): 384 s on 16 vCPUs (AMD EPYC)."]}